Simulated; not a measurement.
{"formula": "NbN", "space_group": "P6_3/mmc", "property": "optical response and colour of a metal", "method": {"name": "r²SCAN", "program": "dft", "known_error": "In our tests on 21 metals, its reflectance near 633 nm missed the measured one by 4 percentage points in the median, but by 19 to 28 in copper, TiN and AuAl₂, and in an earlier test by 38 in VN."}, "notes": ["The spectrum is that of independent particles, without local fields or spin–orbit coupling. The free electrons' damping isn't calculated, but taken as 0.1 eV. The transitions between bands are smeared by 0.1 eV, and their lifetimes, which would smooth peaks and dips, are left out.", "A reflectance is a flat surface's at normal incidence, and the colour is that of its mirror reflection in daylight. They and ε are means over polarisations. The film is free-standing and has that mean ε, and the sunlight is AM1.5G. The sphere is far smaller than the wavelength, and a value for a range is a mean over photon energy.", "The lowest plasmon is taken as the first energy at which ε₁ rises through zero with an ε₂ under 2, or under 5 if that zero is sharp. The strongest peak of energy loss can lie far higher. Over 8 eV ε₁ often grazes zero, so the plasmon can be many eV wide, and another zero could have counted. Its energy hasn't been tested against measurement."], "caution": "The crystal's structure or ground state is in some doubt; see the notes after the results.", "values": {"unscreened_plasma_energy_of_free_electrons_eV": 5.5, "least_unscreened_plasma_energy_over_polarisations_eV": 5.32, "polarisation_of_plasmon_and_onset": "none, as they are those of the mean ε", "lowest_plasmon_eV": 16.03, "interband_onset_eV": null, "reflectance_percent": {"450 nm": 69, "550 nm": 73, "633 nm": 75, "650 nm": 76}, "permittivity_at_633_nm": {"ε1": -19, "ε2": 19}, "interband_ε2": {"0.5 eV": 126, "0.75 eV": 93, "1 eV": 60, "1.25 eV": 59, "1.5 eV": 41, "2 eV": 19, "3 eV": 7.9, "5 eV": 5.0}, "plasmonic_quality_−ε1/ε2_at_633_nm": 0.98, "colour_CIELAB": {"L*": 89, "a*": 0, "b*": 4, "C*": 4}, "sunlight_absorbed_by_an_opaque_piece_percent": 24, "daylight_through_a_10_nm_film_percent": 21, "width_of_hyperbolic_range_eV": 0.0, "absorption_of_a_small_sphere_in_water_um2_per_um3": {"400 to 700 nm": 15, "700 to 1350 nm": 2.2}, "mean_interband_ε2_from_800_to_2500_nm": 72}, "measured": ["Measured on NbN (Fm-3m): plasma energy 10.6 eV (film, ellipsometry).", "Measured on NbN (Fm-3m): plasma energy 7.17 eV (film, 295 K, Drude-Lorentz fit to published optical spectra).", "Measured on NbN (Fm-3m): plasma energy 9.15 eV (film, Drude-Lorentz fit to a published dielectric function)."], "structure": {"cell": {"a": 3.047, "c": 10.811}, "sites": [["Nb", "4f", "1/3", "2/3", 0.6203], ["N", "2a", 0, 0, 0], ["N", "2c", "1/3", "2/3", 0.25]], "relaxed_in": "r²SCAN", "starting_structure": "a calculated one from the Materials Project"}, "ground_state": {"method": "r²SCAN", "program": "dft", "energy_above_hull_meV_per_atom": 246, "magnetic_order": "none"}, "notes_on_the_results": {"notes": ["The free electrons' plasma energy is 5.50 eV (5.3 across c and 5.8 along c). The mean ε₁ first rises through zero at 4.28 eV, but with an ε₂ of 4.0 that is too damped to count as a plasmon. With such a loss a zero counts only if its width is under a fifth of its energy, and this one's width is 1.37 eV. The lowest zero that is sharp, or has little loss, is the plasmon at 16.03 eV.", "The mean ε₂ of the transitions between bands is already over 1 at 0.3 eV, the lowest energy that is looked at, so no onset is given. A clear window, in which it stays under 1 just above the plasmon, is looked for only where the plasmon lies under 5 eV.", "At 633 nm, depending on the polarisation, it reflects 73% across c and 80% along c, a contrast of 7 points.", "Between 0.5 and 5 eV, a small sphere of it in water absorbs with its most prominent peak at 3.80 eV, where its cross-section for each volume is 98 μm² per μm³ and ε is −3.0 + 3.6i for the polarisation that absorbs most. The sphere's plasmon needs ε₁ near −3.5 and a small ε₂.", "From 4.15 eV to 4.35 eV, ε₁ is negative for one polarisation and positive for another. But to count as hyperbolic it has to be larger in size than ε₂ in both, and no such range is 0.05 eV wide. Within that stretch it comes nearest at 4.26 eV, where ε is −0.57 + 3.6i across c and 0.72 + 4.7i along c.", "The remaining notes are on the crystal's structure and ground state.", "The crystal lies 246 meV per atom above another structure of this formula, one built by analogy with a form of TaN, in space group P-62m.", "Another structure of this formula, one from the Materials Project in space group P-6m2, lies 240 meV per atom below the crystal."]}, "run_times": {"this_property": ["r²SCAN single point with independent-particle optics (8 atoms, 784 k-points, 50 empty bands): 30 min on 4 vCPUs (Intel Xeon)."]}}